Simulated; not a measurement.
{"formula": "Sr3Fe3TaSi2O14", "space_group": "P321", "property": "electronic permittivity and Born charges", "method": {"name": "HSE06 perturbation theory, with the ions held, on the structure from r²SCAN+U (U = 2.5 eV on Fe), in its magnetic order and averaged over that order's domains", "program": "dft", "known_error": "In our tests of HSE06 on 15 magnetic insulators, beside four in which it gave no value or didn't finish, the electronic permittivity was typically 6% from the measured one, and no crystal's mean error was much over 10%, except in two compounds of Eu, whose values were 20 and 51% too high."}, "notes": ["The indices and the reflectance, at normal incidence, hold well below the gap and above the vibrations, and the polarisability is by Clausius and Mossotti's relation. A single permittivity is a mean over directions, and the single index and the reflectance follow from the mean electronic permittivity. The principal indices are listed lowest first, and the birefringence is their spread.", "Tensors have x along a and y in the plane of a and b, and a Born tensor is that of the atom at its site's listed position, with a row for each direction of the field. An element's sites are numbered in the structure's order.", "The structure's stability wasn't tested in HSE06.", "The values leave out spin–orbit coupling.", "The remaining notes are on the crystal's structure and ground state.", "In our tests on oxides, the gap in r²SCAN with a U missed measured ones by 0.5 eV on average, and was about as often too wide as too narrow.", "r²SCAN+U can choose the wrong magnetic order, or give one to a crystal that really has none."], "caution": "Some of these results are doubtful; see the notes after them.", "values": {"electronic_permittivity": 3.49, "refractive_index": 1.87, "principal_refractive_indices": [1.843, 1.843, 1.921], "birefringence": 0.078, "reflectance_below_the_gap": 0.092, "electronic_polarisability_Å3_per_formula_unit": 33.5, "electronic_permittivity_tensor": [[3.4, 0, 0], [0, 3.4, 0], [0, 0, 3.69]], "born_charges_e": [{"site": "Sr", "mean": 2.6, "tensor": [[2.94, 0, 0], [0, 2.33, 0.02], [0, -0.14, 2.52]]}, {"site": "Fe", "mean": 3.17, "tensor": [[3.36, 0, 0], [0, 2.7, 0.31], [0, -0.56, 3.44]]}, {"site": "Ta", "mean": 6.24, "tensor": [[5.09, 0, 0], [0, 5.09, 0], [0, 0, 8.54]]}, {"site": "Si", "mean": 3.36, "tensor": [[3.67, 0.18, 0], [-0.18, 3.67, 0], [0, 0, 2.75]]}, {"site": "O1", "mean": -1.86, "tensor": [[-1.73, 0, 0], [0, -1.73, 0], [0, 0, -2.12]]}, {"site": "O2", "mean": -2.35, "tensor": [[-1.65, -0.07, 0.57], [0.04, -2.33, 0.83], [0.62, 1.05, -3.06]]}, {"site": "O3", "mean": -2.07, "tensor": [[-3.07, 0.36, 0.06], [0.49, -1.6, -0.17], [0.01, -0.14, -1.55]]}]}, "structure": {"cell": {"a": 8.33, "c": 5.141}, "sites": [["Sr", "3e", 0.43, 0, 0], ["Fe", "3f", 0.751, 0, 0.5], ["Ta", "1a", 0, 0, 0], ["Si", "2d", "1/3", "2/3", 0.4606], ["O", "2d", "1/3", "2/3", 0.7718], ["O", "6g", 0.0859, 0.2191, 0.77], ["O", "6g", 0.1671, 0.6922, 0.3288]], "relaxed_in": "r²SCAN+U (U = 2.5 eV on Fe)", "starting_structure": "a calculated one from the Materials Cloud three-dimensional crystals database, as copied in the data set Massive Atomic Diversity"}, "ground_state": {"method": "r²SCAN+U", "program": "dft", "energy_above_hull_meV_per_atom": 10, "magnetic_order": "ferrimagnetic", "kind_of_order_is_decided_in_this_method": false}, "notes_on_the_results": {"notes": ["The field's k-mesh was a little too coarse. So HSE06's response is corrected by half of the change that PBEsol+U shows from that mesh to a converged one, since HSE06's electronic permittivity changed by about that share in our tests. Uncorrected, the mean electronic permittivity is 3.47.", "The remaining notes are on the crystal's structure and ground state.", "The magnetic order is undecided, since most of the net moment is that of Fe spins, alone or in chains or layers, on which the other spins' couplings largely cancel, and no order was obtained that differs only in that these alternate.", "A non-collinear magnetic order, of which none was calculated, is likely to be lower.", "In its magnetic order, a distortion shifts atoms by up to 0.01 Å, which is averaged out in the structure that is given."]}, "run_times": {"this_property": ["HSE06 single point (23 atoms, 9 k-points, spin-polarised): 34 s on 16 vCPUs (AMD EPYC).", "HSE06 DFPT permittivity and Born charges with their ground state (23 atoms, 9 k-points, spin-polarised): 9.7 min on 16 vCPUs (AMD EPYC).", "PBEsol+U single point (23 atoms, 32 k-points, spin-polarised): 28 s on 4 vCPUs (AMD EPYC).", "PBEsol+U single point (23 atoms, 120 k-points, spin-polarised): 24 s on 16 vCPUs (AMD EPYC).", "PBEsol+U single point with band energies, 2 runs (23 atoms, 120 k-points, spin-polarised): 30 s (bands at 33 k-points) and 52 s (bands at 90 k-points) on 16 vCPUs (AMD EPYC).", "PBEsol+U DFPT permittivity and Born charges with their ground state (23 atoms, 9 k-points, spin-polarised): 43 s on 16 vCPUs (AMD EPYC).", "PBEsol+U DFPT permittivity and Born charges with their ground state (23 atoms, 48 k-points, 360-point k-mesh for the field's response in a reduced basis, spin-polarised): 9.2 min on 32 vCPUs (AMD EPYC).", "Together these used 8.3 vCPU-hours."]}}